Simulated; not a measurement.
{"formula": "La2CoGa4Sn2", "space_group": "I4/mmm", "property": "Mössbauer parameters", "of": {"nucleus": "119Sn"}, "method": {"name": "r²SCAN", "program": "dft", "known_error": "In our tests its isomer shifts missed 27 measured ones by 0.12 mm/s on average, and its splittings were typically a quarter off, and too large for tin(II)."}, "notes": ["The parameters are for atoms at rest. Velocities are for the γ ray of 23.87 keV. The splitting has the sign of eQVzz, for the excited level's tabulated quadrupole moment Q of −132 mb (Stone, IAEA, INDC(NDS)-0833, 2021).", "The hyperfine field rests on the calculated magnetic order, leaves out its orbital and dipolar parts, and isn't given as a value. At Sb in Pd₂MnSb it was 15% too large (Phys. Rev. C 13, OSTI 7362589).", "The isomer shift is against CaSnO₃ or SnO₂, from the density at the nucleus by a straight line that is fitted to the measured shifts of 27 sites. How well it ranks similar crystals hasn't been tested.", "Spin–orbit coupling is left out, which can move the gradients at and beside Sn. In our tests it moved some heavy elements' by next to nothing, and Bi's in Bi₂Se₃ by over half.", "The gradients are those of the magnetic state, whose order, uneven filling of the orbitals or slight distortion can give a site a gradient or an asymmetry that the structure's symmetry forbids.", "The remaining notes are on the crystal's structure and ground state.", "r²SCAN puts the magnetic metals Cr, Fe and Co too low in energy beside many of their compounds, so one that has been made can seem unstable, most of all where that element is among its competing phases."], "caution": "The crystal's structure or ground state is in some doubt; see the notes after the results.", "structure": {"cell": {"a": 6.515, "c": 9.132}, "sites": [["La", "4d", 0, 0.5, 0.25], ["Co", "2a", 0, 0, 0], ["Ga", "8h", 0.2715, 0.2715, 0], ["Sn", "4e", 0, 0, 0.2839]], "relaxed_in": "r²SCAN", "starting_structure": "a calculated one from the Alexandria database"}, "values": {"sites": {"Sn": {"isomer_shift_mm_per_s": 1.98, "quadrupole_splitting_mm_per_s": -0.05, "Vzz_1e21_V_per_m2": 0.56, "asymmetry": 0.71, "Vzz_axis": "along c (towards a neighbouring Co)", "contact_hyperfine_field_T": null}}}, "ground_state": {"method": "r²SCAN", "program": "dft", "energy_above_hull_meV_per_atom": 113, "magnetic_order": "antiferromagnetic"}, "notes_on_the_results": {"notes": ["At Sn the calculation gives a contact hyperfine field of size 9.5 T.", "By Löwdin's projections, Sn's valence shell holds 1.27 s and 2.60 p electrons, of which the p orbital along the axis of Vzz holds 0.87 electrons, and the two across it 0.86 each on average. These counts move charge from anions to cations, so they compare only between sites with like neighbours, and to about 0.03 electron. In our tests an imbalance of under 0.2 electron followed the gradient poorly. In a few test crystals an s electron was worth about +3.6 mm/s of shift, and a p electron −0.4.", "The remaining notes are on the crystal's structure and ground state.", "Only some starts reach its moments, and DFT often gives such a metal moments that the real one lacks, so this one's may not be real."]}, "run_times": {"this_property": ["r²SCAN single point with electric field gradients, 2 runs (18 atoms, spin-polarised): 37 s (256 k-points) and 96 s (500 k-points) on 16 vCPUs (AMD EPYC).", "r²SCAN single point (18 atoms, 256 k-points, spin-polarised): 49 s on 16 vCPUs (AMD EPYC).", "Together these used 49 vCPU-minutes."]}}